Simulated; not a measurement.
{"material": "Fm-3m TaC(100) on Fm-3m VH₂(110)", "family": "joints between two conductors", "design": {"substrate": "VH2", "film": "TaC", "fit": 1}, "method": "One abrupt interface between two stoichiometric slabs in vacuum, at 0 K, with the film strained to the substrate. Indices are on the axes of each space group's standard setting. Each crystal was relaxed beforehand in r²SCAN+rVV10 in VASP. The learned potential PET-MAD ranked its faces and endings, and with D3 chose the arrangement, and but for magnetic metals and some other magnets set the film's thinning and inner displacements and each slab's far face, which DFT holds as they are. r²SCAN+rVV10 in our DFT code (PAW, 480 eV, dipole correction) relaxed up to 6 Å on each side of the interface, and the same atoms of each slab alone, for up to three pairs of endings. The values are those of the pair with the highest work of separation less the cost of its two cuts, which is the potential's less what the bare slabs gain in DFT.", "check_against_measurements": {"summary": "The works were compared with published values for 30 pairs. The 6 pairs of solid elements, whose values rest on estimated surface energies, were 0.27 J/m² off (root mean square), but the 24 of a metal on a carbide, nitride or boride, mostly measured as liquid drops and then raised by 28% (the median by which the solid metals' calculated surface energies exceed their liquids' measured surface tensions), were 1.3 J/m² too high on average, and their differences hardly beat predicting none (1.15 against 1.26 J/m²). The work functions of 41 faces, nearly all of elements, were 0.31 eV off, and 0.11 eV too low on average. Works between other compounds, and the distance, are unchecked. About a fifth of the library was added after this comparison: most of its magnets, ordered alloys and semimetals, every crystal of over 24 atoms, and those with Pr, Nd or a noble gas.", "properties": {"work of separation": {"bar": "missed, with an error in a change of 1.18 J/m², against a bar of 0.45 and 1.44 for predicting no change", "least_change_taken_as_resolved": "1.45 J/m²"}, "contact potential": {"bar": "missed, with an error in a change of 0.41 eV, against a bar of 0.30 and 0.82 for predicting no change", "least_change_taken_as_resolved": "0.45 eV"}}}, "warnings": ["VH₂ is taken to have no magnetic order, and so has no spin here, whether or not r²SCAN would give it a moment.", "Nothing tests how far the two crystals would react in time, or whether this interface could be grown. Other faces, endings or oxygen contents can give very different values."], "substrate": {"formula": "VH2", "space_group": "Fm-3m", "lattice_lengths_A": [4.182, 4.182, 4.182], "face": "(110)", "cells_in_the_ending": 1, "outer_planes_before_relaxing": "VH₂, VH₂ at 1.5 Å, VH₂ at 3.0 Å", "on_the_relaxed_bare_face": "each element's outermost atom lies at a depth of 0.0 Å for H and 0.4 Å for V", "bare_work_function_eV": 3.93}, "film": {"formula": "TaC", "space_group": "Fm-3m", "lattice_lengths_A": [4.455, 4.455, 4.455], "face": "(100)", "cells_in_the_ending": 1, "outer_planes_before_relaxing": "TaC, TaC at 2.2 Å", "on_the_relaxed_bare_face": "each element's outermost atom lies at a depth of 0.0 Å for C and 0.2 Å for Ta", "note": "The lattice lengths are the unstrained crystal's, and the bare levels the strained film's.", "bare_work_function_eV": 3.67}, "fit": "6 cells of TaC(100) on 5 of VH₂(110), with [01-3] along [1-11], in 61.8 Å² and 177 atoms; the film is strained by +4.9% and −1.1% in the plane and −0.4% along its normal", "values": {"work_of_separation_J_per_m2": 2.35, "shortest_distance_across_A": 2.03, "contact_potential_eV": -0.26}, "standard_errors": {}, "definitions": {"work_of_separation_J_per_m2": "The energy to part the interface into two relaxed slabs, with the film still strained.", "shortest_distance_across_A": "The shortest distance between an atom of the substrate and one of the film.", "contact_potential_eV": "The film's work function less the substrate's, on the bare faces that join."}, "search": ["the learned potential PET-MAD, with D3's dispersion, relaxed 32 placings, and has a work of separation of 2.51 J/m² for this one", "VH₂ ends, before relaxing and in one cell of its face, in VH₂, VH₂ at 1.5 Å, VH₂ at 3.0 Å", "TaC ends, before relaxing and in one cell of its face, in TaC, TaC at 2.2 Å"], "other_endings": [], "bonding": "shortest distance across 2.03 Å (C–V, the film's atom first); contacts within 1.17 times their covalent radii and 0.7 Å of both atoms' shortest: C–V 11.3 per nm² at 2.03–2.68 Å, Ta–H 8.1 per nm² at 2.13–2.31 Å, Ta–V 8.1 per nm² at 2.59–2.81 Å", "structure": {"cell_A": [[-5.914, 4.182, 0.0], [-2.957, -8.364, 0.0], [0.0, 0.0, 35.84]], "symbols": "V H H V H H V H H V H H V H H V H H V H H V H H V H H V H H V H H V H H V H H V H H V H H V H H V H H V H H V H H V H H V H H V H H V H H V H H V H H V H H V H H V H H V H H V H H V H H V H H V H H V H H V H H Ta C Ta C Ta C Ta C Ta C Ta C Ta C Ta C Ta C Ta C Ta C Ta C Ta C Ta C Ta C Ta C Ta C Ta C Ta C Ta C Ta C Ta C Ta C Ta C Ta C Ta C Ta C Ta C Ta C Ta C Ta C Ta C Ta C Ta C Ta C Ta C", "substrate_atoms": 105, "positions_from_the_learned_potential_A": [[-5.9, -4.19, 7.3], [-4.43, -3.18, 6.87], [-4.42, -1.02, 6.87], [-4.44, -2.09, 8.36], [-5.92, -1.15, 8.52], [-5.91, -3.04, 8.51], [-5.92, -4.18, 9.91], [-4.44, -3.12, 9.89], [-4.44, -1.07, 9.89], [-4.44, -2.09, 11.36], [-5.91, -1.05, 11.36], [-5.91, -3.14, 11.36], [-5.91, -4.18, 12.83], [-4.43, -3.14, 12.82], [-4.43, -1.02, 12.82], [-4.43, -2.05, 14.31], [-5.9, -1.05, 14.32], [-5.88, -3.14, 14.27], [-5.77, -4.34, 15.75], [-4.55, -3.0, 15.71], [-4.38, -1.05, 15.76], [-5.9, -0.01, 7.3], [-4.43, 1.0, 6.87], [-7.38, -5.2, 6.87], [-4.44, 2.09, 8.36], [-5.92, 3.03, 8.52], [-5.91, 1.14, 8.51], [-5.92, 0.0, 9.91], [-4.44, 1.06, 9.89], [-4.44, 3.12, 9.89], [-4.44, 2.09, 11.36], [-5.91, 3.14, 11.36], [-5.91, 1.05, 11.36], [-5.93, 0.0, 12.84], [-4.44, 1.01, 12.8], [-7.39, -5.23, 12.83], [-4.46, 2.05, 14.28], [-5.88, 3.16, 14.3], [-5.95, 1.03, 14.31], [-6.13, -0.09, 15.82], [-4.59, 0.96, 15.86], [-7.34, -5.25, 15.61], [-2.95, -4.19, 7.3], [-1.47, -3.18, 6.87], [-1.47, -1.02, 6.87], [-1.48, -2.09, 8.36], [-2.96, -1.15, 8.52], [-2.96, -3.04, 8.51], [-2.96, -4.18, 9.91], [-1.48, -3.12, 9.89], [-1.48, -1.07, 9.89], [-1.48, -2.09, 11.36], [-2.96, -1.05, 11.36], [-2.96, -3.14, 11.36], [-2.96, -4.18, 12.81], [-1.49, -3.14, 12.83], [-1.46, -1.02, 12.81], [-1.46, -2.05, 14.3], [-2.93, -1.03, 14.3], [-2.95, -3.08, 14.22], [-3.24, -4.13, 15.69], [-1.62, -3.16, 15.62], [-1.29, -0.93, 15.83], [-2.95, -0.01, 7.3], [-1.47, 1.0, 6.87], [-4.42, -5.2, 6.87], [-4.44, -6.27, 8.36], [-5.92, -5.33, 8.52], [-2.96, 1.14, 8.51], [-2.96, 0.0, 9.91], [-4.44, -7.3, 9.89], [-4.44, -5.25, 9.89], [-4.44, -6.27, 11.36], [-5.91, -5.23, 11.36], [-2.96, 1.05, 11.36], [-2.96, -0.0, 12.83], [-1.47, 1.02, 12.81], [-4.43, -5.23, 12.82], [-4.44, -6.32, 14.29], [-5.93, -5.3, 14.2], [-2.98, 1.03, 14.29], [-2.91, 0.01, 15.81], [-4.39, -7.31, 15.74], [-4.44, -5.47, 15.79], [-5.9, 4.17, 7.3], [-7.38, -3.18, 6.87], [-7.38, -1.02, 6.87], [-7.39, -2.09, 8.36], [-2.96, -5.33, 8.52], [-2.96, -7.22, 8.51], [-0.0, 0.0, 9.91], [-7.39, -3.12, 9.89], [-7.39, -1.07, 9.89], [-7.39, -2.09, 11.36], [-2.96, -5.23, 11.36], [-2.96, -7.32, 11.36], [-8.86, -4.18, 12.83], [-7.38, -3.13, 12.84], [-7.4, -1.04, 12.84], [-7.37, -2.08, 14.34], [-2.98, -5.24, 14.25], [-2.94, -7.28, 14.27], [-8.62, -4.04, 15.79], [-7.09, -3.12, 15.88], [-7.66, -1.01, 15.87], [-4.35, 2.88, 28.76], [-6.57, -3.39, 28.97], [-5.09, -6.18, 26.64], [-4.35, 2.88, 26.71], [-4.35, 2.88, 24.48], [-5.09, 0.79, 24.48], [-5.11, -6.17, 22.25], [-4.33, 2.87, 22.27], [-4.31, 2.92, 20.07], [-5.08, -6.18, 19.99], [-4.96, -6.19, 17.84], [-4.37, 2.95, 17.77], [-5.83, -1.3, 28.76], [-5.09, 0.79, 28.97], [-3.61, -2.0, 26.64], [-5.83, -1.3, 26.71], [-5.83, -1.3, 24.48], [-6.57, -3.39, 24.48], [-3.64, -1.99, 22.25], [-5.81, -1.31, 22.26], [-5.82, -1.27, 20.06], [-3.62, -2.0, 20.01], [-3.71, -2.01, 17.88], [-5.85, -1.24, 17.75], [-1.39, -2.69, 28.76], [-0.65, -0.6, 28.97], [-5.09, 0.79, 26.64], [-1.4, -2.7, 26.71], [-1.39, -2.7, 24.48], [-2.13, -4.79, 24.48], [-5.13, 0.8, 22.28], [-1.42, -2.69, 22.29], [-1.39, -2.74, 20.11], [-5.07, 0.81, 20.09], [-4.99, 0.9, 17.98], [-1.35, -2.75, 17.86], [-2.87, 0.09, 28.76], [-5.09, -6.18, 28.97], [-0.66, -0.61, 26.64], [-2.87, 0.09, 26.71], [-2.87, 0.09, 24.48], [-3.61, -2.0, 24.48], [-0.59, -0.63, 22.28], [-2.87, 0.09, 22.26], [-2.9, 0.1, 20.04], [-0.67, -0.62, 20.1], [-0.78, -0.72, 18.0], [-2.88, 0.09, 17.79], [-2.87, -6.88, 28.76], [-2.13, -4.79, 28.97], [-6.57, -3.39, 26.64], [-2.87, -6.88, 26.71], [-2.87, -6.88, 24.48], [-0.66, -0.6, 24.48], [-6.62, -3.38, 22.28], [-2.9, -6.87, 22.27], [-2.91, -6.9, 20.06], [-6.56, -3.37, 20.09], [-6.69, -3.33, 18.0], [-2.88, -6.94, 17.75], [-4.35, -4.09, 28.76], [-3.61, -2.0, 28.97], [-2.13, -4.79, 26.64], [-4.35, -4.09, 26.71], [-4.35, -4.09, 24.48], [-5.09, -6.18, 24.48], [-2.05, -4.81, 22.28], [-4.35, -4.09, 22.23], [-4.36, -4.1, 20.0], [-2.16, -4.8, 20.09], [-2.06, -4.8, 17.98], [-4.37, -4.08, 17.64]], "relaxed_positions_A": [[-5.9, -4.19, 7.3], [-4.43, -3.18, 6.87], [-4.42, -1.02, 6.87], [-4.44, -2.09, 8.36], [-5.92, -1.15, 8.52], [-5.91, -3.04, 8.51], [-5.92, -4.18, 9.91], [-4.44, -3.12, 9.89], [-4.44, -1.07, 9.89], [-4.44, -2.09, 11.36], [-5.91, -1.05, 11.36], [-5.91, -3.14, 11.36], [-5.91, -4.19, 12.82], [-4.44, -3.13, 12.82], [-4.43, -1.02, 12.82], [-4.39, -2.06, 14.29], [-5.89, -1.08, 14.29], [-5.91, -3.15, 14.28], [-5.88, -4.26, 15.83], [-4.58, -3.05, 15.66], [-4.3, -1.11, 15.88], [-5.9, -0.01, 7.3], [-4.43, 1.0, 6.87], [-7.38, -5.2, 6.87], [-4.44, 2.09, 8.36], [-5.92, 3.03, 8.52], [-5.91, 1.14, 8.51], [-5.92, 0.0, 9.91], [-4.44, 1.06, 9.89], [-4.44, 3.12, 9.89], [-4.44, 2.09, 11.36], [-5.91, 3.14, 11.36], [-5.91, 1.05, 11.36], [-5.92, 0.0, 12.83], [-4.44, 1.01, 12.8], [-7.39, -5.24, 12.83], [-4.48, 2.02, 14.27], [-5.9, 3.15, 14.34], [-5.95, 0.96, 14.38], [-6.07, -0.26, 15.87], [-4.62, 0.98, 15.91], [-7.34, -5.29, 15.62], [-2.95, -4.19, 7.3], [-1.47, -3.18, 6.87], [-1.47, -1.02, 6.87], [-1.48, -2.09, 8.36], [-2.96, -1.15, 8.52], [-2.96, -3.04, 8.51], [-2.96, -4.18, 9.91], [-1.48, -3.12, 9.89], [-1.48, -1.07, 9.89], [-1.48, -2.09, 11.36], [-2.96, -1.05, 11.36], [-2.96, -3.14, 11.36], [-2.97, -4.18, 12.81], [-1.48, -3.13, 12.85], [-1.47, -1.05, 12.86], [-1.45, -2.08, 14.34], [-2.91, -1.0, 14.36], [-2.94, -3.11, 14.27], [-3.24, -4.17, 15.68], [-1.58, -3.24, 15.78], [-1.33, -0.95, 15.91], [-2.95, -0.01, 7.3], [-1.47, 1.0, 6.87], [-4.42, -5.2, 6.87], [-4.44, -6.27, 8.36], [-5.92, -5.33, 8.52], [-2.96, 1.14, 8.51], [-2.96, 0.0, 9.91], [-4.44, -7.3, 9.89], [-4.44, -5.25, 9.89], [-4.44, -6.27, 11.36], [-5.91, -5.23, 11.36], [-2.96, 1.05, 11.36], [-2.95, -0.0, 12.83], [-1.47, 1.03, 12.82], [-4.44, -5.22, 12.81], [-4.46, -6.28, 14.27], [-5.95, -5.26, 14.25], [-2.99, 1.04, 14.32], [-2.9, 0.12, 15.87], [-4.33, -7.33, 15.69], [-4.56, -5.44, 15.85], [-5.9, 4.17, 7.3], [-7.38, -3.18, 6.87], [-7.38, -1.02, 6.87], [-7.39, -2.09, 8.36], [-2.96, -5.33, 8.52], [-2.96, -7.22, 8.51], [-0.0, 0.0, 9.91], [-7.39, -3.12, 9.89], [-7.39, -1.07, 9.89], [-7.39, -2.09, 11.36], [-2.96, -5.23, 11.36], [-2.96, -7.32, 11.36], [-8.86, -4.19, 12.83], [-7.38, -3.15, 12.83], [-7.41, -1.04, 12.83], [-7.38, -2.09, 14.3], [-2.99, -5.24, 14.26], [-2.95, -7.28, 14.28], [-8.62, -4.07, 15.78], [-7.17, -2.99, 15.9], [-7.68, -1.08, 15.81], [-4.44, 3.25, 28.86], [-6.66, -3.03, 29.07], [-5.18, -5.82, 26.74], [-4.44, 3.25, 26.82], [-4.44, 3.25, 24.58], [-5.18, 1.16, 24.58], [-5.15, -5.81, 22.32], [-4.43, 3.25, 22.35], [-4.41, 3.28, 20.11], [-5.18, -5.82, 20.1], [-5.02, -5.87, 17.96], [-4.47, 3.31, 17.77], [-5.91, -0.93, 28.86], [-5.18, 1.16, 29.07], [-3.7, -1.63, 26.74], [-5.92, -0.94, 26.82], [-5.92, -0.94, 24.58], [-6.66, -3.03, 24.58], [-3.73, -1.64, 22.34], [-5.92, -0.93, 22.36], [-5.89, -0.94, 20.12], [-3.71, -1.63, 20.12], [-3.69, -1.68, 17.99], [-5.94, -0.89, 17.86], [-1.48, -2.33, 28.86], [-0.74, -0.24, 29.07], [-5.18, 1.15, 26.74], [-1.48, -2.33, 26.82], [-1.48, -2.33, 24.58], [-2.22, -4.42, 24.58], [-5.13, 1.16, 22.34], [-1.48, -2.33, 22.4], [-1.49, -2.35, 20.23], [-5.17, 1.17, 20.14], [-5.18, 1.23, 18.01], [-1.48, -2.33, 18.03], [-2.96, 0.46, 28.86], [-5.18, -5.81, 29.07], [-0.74, -0.24, 26.74], [-2.96, 0.46, 26.82], [-2.96, 0.46, 24.58], [-3.7, -1.63, 24.58], [-0.78, -0.24, 22.35], [-2.96, 0.46, 22.36], [-2.98, 0.48, 20.11], [-0.74, -0.24, 20.2], [-0.85, -0.33, 18.09], [-2.96, 0.45, 17.88], [-2.96, -6.51, 28.86], [-2.22, -4.42, 29.07], [-6.66, -3.03, 26.74], [-2.96, -6.51, 26.82], [-2.96, -6.51, 24.58], [-0.74, -0.24, 24.58], [-6.68, -3.03, 22.33], [-2.96, -6.51, 22.37], [-2.96, -6.51, 20.16], [-6.65, -3.01, 20.13], [-6.8, -2.94, 17.99], [-2.95, -6.56, 17.84], [-4.44, -3.72, 28.86], [-3.7, -1.63, 29.07], [-2.22, -4.42, 26.74], [-4.44, -3.72, 26.82], [-4.44, -3.72, 24.58], [-5.18, -5.81, 24.58], [-2.19, -4.42, 22.35], [-4.44, -3.72, 22.34], [-4.46, -3.74, 20.1], [-2.23, -4.42, 20.19], [-2.15, -4.36, 18.08], [-4.41, -3.75, 17.71]], "largest_force_eV_per_A": 0.023}, "run_times": ["structure search with the learned potential PET-MAD and D3 (177 atoms): 368 s on 16 vCPUs (AMD EPYC).", "r²SCAN+rVV10 relaxation of a slab in our DFT code, 4 runs (72 to 177 atoms): 55 to 660 s each on 16 vCPUs (AMD EPYC).", "r²SCAN+rVV10 single point of a slab in our DFT code, 3 runs (72 to 177 atoms): 42 to 210 s each on 16 vCPUs (AMD EPYC, Intel Xeon)."]}